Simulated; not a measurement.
{"formula": "Nb4AlC3", "space_group": "P6_3/mmc", "property": "relaxed structure and ground state", "method": {"name": "revPBE+D3", "program": "dft", "in_general": "The crystal is relaxed with density functional theory in a plane-wave PAW code, using revPBE+D3, with spin. That is revPBE, a GGA functional, with the D3(BJ) correction for dispersion forces. DFT starts from a learned potential's guess (PET-MAD or PET-OMat) where that lies near the starting structure, and from the starting structure too where the guess goes far. A few collinear magnetic orders are tried wherever a moment survives, and the relaxation keeps the starting symmetry unless such an order lowers it. All this is at 0 K, for perfectly ordered crystals, without zero-point energy, spin–orbit coupling or a Hubbard U."}, "structure": {"cell": {"a": 3.104, "c": 23.932}, "sites": [["Nb", "4e", 0, 0, 0.1581], ["Nb", "4f", "1/3", "2/3", 0.0552], ["Al", "2c", "1/3", "2/3", 0.25], ["C", "2a", 0, 0, 0], ["C", "4f", "1/3", "2/3", 0.6088]], "relaxed_in": "revPBE+D3", "starting_structure": "a calculated one from the Materials Project", "before_relaxation": {"space_group": "P6_3/mmc", "cell": {"a": 3.16, "c": 24.365}, "sites": [["Nb", "4e", 0, 0, 0.1572], ["Nb", "4f", "1/3", "2/3", 0.0552], ["Al", "2c", "1/3", "2/3", 0.25], ["C", "2a", 0, 0, 0], ["C", "4f", "1/3", "2/3", 0.6087]]}}, "values": {"volume_Å3_per_atom": 12.48, "density_g_per_cm3": 7.23, "formation_energy_eV_per_atom": -0.608, "band_gap_eV": 0.0, "magnetic_order": "none"}, "notes_on_the_results": {"notes": ["Relaxed Nb₄AlC₃: space group P6_3/mmc, 16 atoms in the primitive cell, 12.48 Å³ per atom, 7.23 g/cm³", "Neighbours: Nb1 has 3 C at 2.15 Å, 3 Al at 2.84 Å and 9 Nb (3 at 3.05 and 6 at 3.10 Å). Nb2 has 6 C (3 at 2.20 and 3 at 2.23 Å) and 12 Nb (3 at 3.05, 6 at 3.10 and 3 at 3.19 Å) [NbC₆ octahedron]. Al has 6 Nb at 2.84 Å and 6 Al at 3.10 Å [anticuboctahedron]. C1 has 6 Nb at 2.23 Å. C2 has 6 Nb (3 at 2.15 and 3 at 2.20 Å).", "Formation energy: −0.608 eV per atom, from bcc Nb (space group Im-3m), fcc Al (space group Fm-3m) and graphite (space group P6_3/mmc).", "Magnetism: no moments. No lower state came from starting with parallel spins.", "Band gap (revPBE+D3): none, so it is a metal. Its electrons could fill whole bands, but these overlap the next by at least 1.46 eV. The density of states at the Fermi level, averaged over about 0.1 eV, is 0.27 per eV per atom."]}, "run_times": {"this_calculation": ["revPBE+D3 single point, 5 runs (16 atoms): from 6 s (242 k-points, light settings) to 12 s (768 k-points) on 4 vCPUs (AMD EPYC), summing to 44 s.", "revPBE+D3 relaxation (16 atoms, 288 k-points, 6 steps): 6 s on 16 vCPUs (AMD EPYC).", "revPBE+D3 single point with band energies (16 atoms, 338 k-points, bands at 116 k-points): 25 s on 16 vCPUs (Intel Xeon).", "s-dftd3, D3 dispersion energies at several volumes (16 atoms): 1 s on 4 vCPUs (AMD EPYC).", "Together these used 11 vCPU-minutes."]}}